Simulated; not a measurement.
{"formula": "TlRa2Ca3Cu4O11", "space_group": "Pmm2", "property": "Bader charges", "method": {"name": "r²SCAN, with Bader's analysis of the density", "program": "our DFT code", "known_error": "In our tests on over 100 crystals, our DFT code's and VASP's mean charges of an element differed by 0.01 e in the median, and by about 0.3 e at most, in perchlorates, where our DFT code's match a calculation with all the electrons."}, "notes": ["Sites are numbered by element in the order of the structure's list, and are given only where an element's atoms differ by 0.05 e or more.", "A Bader charge is not an oxidation state: in a salt it's usually smaller, and in an alloy it also counts how the atoms share the space.", "Our own script averages the atoms' charges, and gives any maximum of the density on a bond between two like atoms of a non-metal or metalloid to those atoms.", "Electrons between the atoms, as in an electride, count as an atom's unless the density has a maximum there.", "The values leave out spin–orbit coupling.", "The remaining notes are on the crystal's structure and ground state.", "Nearly all the compounds of Ra from which the hull is built are copies of like elements' compounds, so a missing competing phase is likelier than usual.", "r²SCAN binds monovalent Cu in oxides too weakly against divalent Cu and the metal, by about 0.1 eV for each Cu atom in our test against measurement. So it makes Cu₂O unstable against CuO and Cu, though the real one is stable.", "Without a U, r²SCAN can turn an insulating oxide or halide with moments into a metal.", "r²SCAN can give a metal moments that are too large, or that the real one lacks, and can choose the wrong order."], "structure": {"cell": {"a": 3.822, "b": 19.587, "c": 3.836}, "sites": [["Tl", "1a", 0, 0, 0.0021], ["Ra", "2h", 0.5, 0.1406, 0.4352], ["Ca", "1d", 0.5, 0.5, 0.4359], ["Ca", "2h", 0.5, 0.3338, 0.4358], ["Cu", "2g", 0, 0.2554, 0.9355], ["Cu", "2g", 0, 0.4189, 0.9359], ["O", "1c", 0.5, 0, 0.3447], ["O", "2g", 0, 0.1063, 0.9238], ["O", "2g", 0, 0.2608, 0.4355], ["O", "2g", 0, 0.4199, 0.4359], ["O", "2h", 0.5, 0.2614, 0.9361], ["O", "2h", 0.5, 0.4201, 0.9359]], "relaxed_in": "r²SCAN", "starting_structure": "a guess, made by putting other elements into another crystal's structure, with its cell estimated from like compounds, by learned potentials and a fit to DFT's volumes"}, "values": {"mean_charges_e": {"Tl": 1.4, "Ra": 1.6, "Ca": 1.58, "Cu": 1.06, "O": -1.24}, "charges_of_unlike_sites_e": {"Cu1": 1.09, "Cu2": 1.03}, "mean_basin_volumes_Å3": {"Tl": 19.0, "Ra": 24.8, "Ca": 11.0, "Cu": 10.8, "O": 12.9}}, "ground_state": {"method": "r²SCAN", "program": "our DFT code", "energy_above_hull_meV_per_atom": 30, "magnetic_order": "antiferromagnetic"}, "notes_on_the_results": {"notes": ["The remaining notes are on the crystal's structure and ground state.", "One compound that might be among its lowest competing phases, Tl₇Ra₈Ca₈Cu₁₂O₃₉ (structure by analogy, space group I4/mmm, with 74 atoms in its primitive cell), went uncalculated, so the energy above the hull may be too low."]}, "run_times": {"this_property": ["Our DFT code, r²SCAN single point with Bader charges (42 atoms, 192 k-points, spin-polarised): 12 min on 16 vCPUs (Intel Xeon)."]}}